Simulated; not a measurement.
{"formula": "Ag2VO2(AsO4)", "space_group": "P-1", "property": "point defect", "of": {"defect": "N on O's site", "site": ["O", "2i", 0.3963, 0.6191, 0.3075]}, "method": {"name": "HSE06 supercell at one k-point, with the atoms held where r²SCAN left them after a search in PBEsol, and corrected for its size", "program": "VASP 6.6.1, with our DFT code for the band gap and the permittivities, and pydefect 0.10.1 for the correction"}, "notes": ["Each charge's spin was chosen at a k-point that splits degenerate levels, and in PBEsol unless another came close there, so a higher one may be the true one. Only the nearest neighbours are listed, so longer bonds may be left out.", "In such a compound of V, HSE06's gap may be too wide as well as too narrow, and the levels' depths err with it.", "The remaining notes are on the crystal's structure and ground state.", "r²SCAN puts Cu's and Ag's filled d levels too high, so such a compound's gap is typically 0.8 to 1.5 eV too narrow, and can close."], "caution": "Some of these results are doubtful; see the notes after them.", "structure": {"cell": {"a": 6.424, "b": 6.376, "c": 7.098, "alpha": 92.69, "beta": 115.85, "gamma": 89.47}, "sites": [["Ag", "2i", 0.1098, 0.3851, 0.2106], ["Ag", "2i", 0.3136, 0.5956, 0.6514], ["V", "2i", 0.1196, 0.08, 0.7296], ["As", "2i", 0.3461, 0.8504, 0.1906], ["O", "2i", 0.0022, 0.7952, 0.4999], ["O", "2i", 0.1653, 0.9966, 0.2579], ["O", "2i", 0.2103, 0.2685, 0.9083], ["O", "2i", 0.2259, 0.8114, 0.926], ["O", "2i", 0.3963, 0.6191, 0.3075], ["O", "2i", 0.4075, 0.0053, 0.7201]], "relaxed_in": "r²SCAN", "starting_structure": "a calculated one from the Materials Project"}, "values": {"host_band_gap_eV": 2.91, "stable_charges": [1, 0, -1], "transition_levels": [{"charges": "+1/0", "above_valence_band_eV": 0.49, "below_conduction_band_eV": 2.42}, {"charges": "0/-1", "above_valence_band_eV": 1.45, "below_conduction_band_eV": 1.46}]}, "ground_state": {"method": "r²SCAN", "program": "our DFT code", "energy_above_hull_meV_per_atom": 1, "magnetic_order": "none"}, "notes_on_the_results": {"notes": ["Charges from +1 to −1 were calculated, in a supercell of 100 atoms whose images lie 9.8 Å apart. There, at one mean-value k-point, away from Γ, VASP relaxed eleven defect structures with PBEsol, and then, with r²SCAN, the best at each charge that the defect held. A relaxation stops, often at its first step in the second functional, once it is predicted to gain under 4 meV more in the first or 8 meV in the second, and that gain is counted. One that runs out of steps may have up to 50 meV left. The size correction (after Kumagai and Oba) uses a static permittivity of 9 to 27 by axis. Of three sites it is on the one that is lowest at a charge of −1, by 0.33 and 0.38 eV in PBEsol. Its other charges were started only there, and on another site its levels may differ. Of the six sites that O has, only three were calculated.", "VASP then ran HSE06 on four of the defect's structures and on the perfect cell, with the atoms held. Those are the states that were stable in r²SCAN or might become so, and the hybrid hasn't tested any other charge. The valence-band top is the perfect cell's highest level, moved by r²SCAN's step from its k-point to the true top, and the gap of 2.9 eV is HSE06's by our DFT code.", "As the Fermi level rises through the gap, the defect's charge goes from +1 to 0, then −1. (+1/0) lies 0.49 eV above the valence-band top and 2.42 eV below the conduction-band bottom. (0/−1) lies 1.45 eV above the valence-band top and 1.46 eV below the conduction-band bottom.", "Counting from the valence-band top, the study from r²SCAN's energies, in the same gap, has (+1/0) at 0.87 eV; (0/−1) at 1.54 eV.", "At a charge of −1, it has 1 As at 1.72 Å and 3 Ag at 2.12 to 2.35 Å, where O had 1 As at 1.68 Å and 2 Ag at 2.22 Å. At a charge of 0, with one unpaired electron and 68% of the atoms' spin on one N and one Ag, it has 1 As at 1.78 Å and 3 Ag at 2.11 to 2.28 Å, where O had 1 As at 1.68 Å and 2 Ag at 2.22 Å. At a charge of +1, with two unpaired electrons and 65% of the atoms' spin on one N and two Ag, it has 1 As at 1.82 Å and 3 Ag at 2.09 to 2.29 Å, where O had 1 As at 1.68 Å and 2 Ag at 2.22 Å.", "At a charge of +1, HSE06 leaves a force of 1.1 eV/Å, net of any in the perfect cell, on an atom, so that state might gain up to some tenths of an eV by relaxing.", "The remaining notes are on the crystal's structure and ground state.", "The crystal's relaxation moved far from the starting structure."], "on_the_method": {"known_error": "Only two deep acceptors' levels were checked, which were 0.06 and 0.13 eV deeper than measured."}}, "run_times": {"this_property": ["Our DFT code, r²SCAN single point (20 atoms, 36 k-points): 11 s on 4 vCPUs (AMD EPYC).", "Our DFT code, HSE06 single point with band energies (20 atoms, 36 k-points, bands at 8 k-points): 3.4 min on 16 vCPUs (AMD EPYC).", "Our DFT code, r²SCAN single point with band energies (20 atoms, 72 k-points, bands at 4 k-points): 10 s on 16 vCPUs (AMD EPYC).", "Our DFT code, r²SCAN DFPT Γ-point phonons, permittivity and Born charges with their ground state (20 atoms, 72 k-points, further k-points of its own for the field's response): 2.2 min on 16 vCPUs (AMD EPYC).", "Our DFT code, r²SCAN DFPT Γ-point phonons with their ground state (20 atoms, 240 k-points): 4.2 min on 16 vCPUs (AMD EPYC).", "pydefect, finite-size charge corrections, 19 runs: 2 to 5 s each on 4 vCPUs (AMD EPYC), summing to 58 s.", "Its runs, timed or not, include those on the perfect crystal, and the semilocal search for the defect's structures."]}}